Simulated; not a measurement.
{"formula": "Ba6Mg23In", "space_group": "Fm-3m", "property": "magnetic moments under pressure", "method": {"name": "r²SCAN, from cells of slightly less and more volume with the shape and atoms relaxed, at 0 K", "program": "dft", "known_error": "In our tests of r²SCAN on three strongly magnetic metals, the net moment's fall with pressure was within 12% of the measured one in two of them, but three times too small in YFe₂, and in 29 crystals whose d ln m/d ln V was 1 or more, another meta-GGA found no magnetic order in half, and typically differed by a factor of two in the rest."}, "notes": ["The remaining notes are on the crystal's structure and ground state.", "r²SCAN can give a metal moments that are too large, or that the real one lacks, and can choose the wrong order."], "values": {"log_moment_slope_with_log_volume": 1.03, "hydrostatic_bulk_modulus_GPa": 26.5}, "structure": {"cell": {"a": 15.378}, "sites": [["Ba", "24e", 0.2778, 0, 0], ["Mg", "4a", 0, 0, 0], ["Mg", "24d", 0, 0.25, 0.25], ["Mg", "32f", 0.1251, 0.1251, 0.1251], ["Mg", "32f", 0.3226, 0.3226, 0.3226], ["In", "4b", 0.5, 0.5, 0.5]], "relaxed_in": "r²SCAN", "starting_structure": "a calculated one from the Alexandria database"}, "ground_state": {"method": "r²SCAN", "program": "dft", "energy_above_hull_meV_per_atom": 46, "magnetic_order": "ferromagnetic"}, "notes_on_the_results": {"notes": ["With 2% less and more volume (steps of 0.02 in ln V), and the shape and atoms relaxed, in the same magnetic order, the pressure changes by +0.55 and −0.51 GPa, which is a bulk modulus of 26.5 GPa.", "The integral of the spin density's size, which is 0.09 μB per atom, changes by −2.14% when squeezed and by +1.99% when stretched, so d ln m/d ln V is 1.03. The net moment changes by −0.011 and +0.010 μB per formula unit."]}, "run_times": {"this_property": ["r²SCAN relaxation in a fixed cell, 3 runs (30 atoms, 5×5×5 k-mesh, spin-polarised): from 65 s to 2.6 min (both of those: 3 steps) on 16 vCPUs, summing to 6.2 min."]}}